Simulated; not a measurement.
{"formula": "TlAsTe2", "space_group": "R3m", "property": "relaxed structure and formation energy", "method": {"name": "r²SCAN+rVV10", "program": "our DFT code"}, "notes": ["A learned potential took the relaxation's first steps, and DFT finished it. No distortion of lower symmetry was looked for, except any that an order of spins or orbitals brings, so the crystal may be unstable against one.", "The hull is built from a list of measured and predicted phases of these elements, in the same method. Most of those were relaxed by a learned potential and then loosely by DFT, which in a few left the potential's cell as it was.", "Without spin–orbit coupling, which lowers free atoms of Tl, Pb, Bi and Po, the cohesive energy is too high.", "A label such as Te1 counts that element's sites, in the structure's order.", "The formation energy is relative to hcp Tl, grey As and trigonal Te.", "With spin–orbit coupling a gap in r²SCAN+rVV10 is usually too narrow, so it needn't be nearer the real one than the gap without."], "caution": "Some of these results are doubtful; see the notes after them.", "structure": {"cell": {"a": 4.17, "c": 24.237}, "sites": [["Tl", "3a", 0, 0, 0], ["As", "3a", 0, 0, 0.1698], ["Te", "3a", 0, 0, 0.5715], ["Te", "3a", 0, 0, 0.7708]], "relaxed_in": "r²SCAN+rVV10", "before_relaxation": {"source": "a calculated one from the Alexandria database", "space_group": "R3m", "cell": {"a": 4.235, "c": 24.459}, "sites": [["Tl", "3a", 0, 0, 0], ["As", "3a", 0, 0, 0.1701], ["Te", "3a", 0, 0, 0.571], ["Te", "3a", 0, 0, 0.7721]]}}, "values": {"formation_energy_eV_per_atom": -0.118, "energy_above_hull_meV_per_atom": 23, "cohesive_energy_eV_per_atom": 2.72, "band_gap_eV": 0.31, "gap_is_direct": false, "least_direct_gap_eV": 0.69, "density_g_per_cm3": 7.3, "volume_Å3_per_atom": 30.41, "magnetic_order": "none", "formation_energy_with_spin_orbit_eV_per_atom": -0.09, "band_gap_with_spin_orbit_eV": 0.0, "states_at_fermi_level_with_spin_orbit_per_eV_per_atom": 0.005, "dimensions_of_bonding": 3, "is_polar": true, "nearest_neighbours_Å": {"As–Te": 2.89, "Tl–Te": 3.33}, "neighbours": {"Tl": "6 Te (3 at 3.33 and 3 at 3.49 Å) [TlTe₆ trigonal prism]", "As": "6 Te (3 at 2.89 and 3 at 2.92 Å)", "Te1": "3 As at 2.92 Å and 3 Tl at 3.33 Å", "Te2": "3 As at 2.89 Å and 3 Tl at 3.49 Å"}, "lowest_mixture_of_other_formulas": [{"formula": "Tl2Te3", "space_group": "C2/c", "share_of_atoms": 0.625, "formation_energy_eV_per_atom": -0.224, "structure_is_from": "the Materials Project"}, {"formula": "As2Te3", "space_group": "C2/m", "share_of_atoms": 0.208, "formation_energy_eV_per_atom": -0.007, "structure_is_from": "the Materials Project"}, {"formula": "As", "share_of_atoms": 0.167}], "energy_above_that_mixture_meV_per_atom": 23}, "measured": ["Measured on TlAsTe2 (amorphous): optical gap 0.62 eV (300 K)."], "notes_on_the_results": {"notes": ["The values with spin–orbit coupling rest on a further run, with no atom moved. All the others leave it out. In our tests on six compounds, our DFT code and VASP differed by 0.01 eV per atom on average in the coupling's effect on the formation energy. The states at the Fermi level that it has with the coupling are averaged over about 0.1 eV, and the mesh of k-points doesn't resolve so few.", "With a gap as narrow as this crystal's, r²SCAN+rVV10 can put the wrong valley lowest, as it does in Ge.", "Through its 3 As, each Te shares edges with 3 Te, and corners with 9 Te (Te–As–Te 91 to 179°). That count leaves out Tl.", "Another structure of this formula, one built by analogy with a form of TlSbTe₂, in space group R-3m, lies 6 meV per atom below the crystal. That structure has a formation energy of −0.124 eV per atom and 30.4 Å³ per atom, and is listed with 4 atoms in its primitive cell. On its own mesh of k-points, that structure's gap is 0.4 eV in r²SCAN+rVV10 (a full calculation, which looks between those k-points, may find it up to 1 eV narrower, or closed).", "No moments survive from a start with parallel spins.", "The band gap is indirect, from Γ to a point near k = (0.21, 0.4, 1). The least direct gap lies at Γ. Here k is in the reciprocal axes of the conventional cell.", "With spin–orbit coupling it has no gap, as the valence and conduction bands touch.", "In r²SCAN+rVV10, a gap as narrow as this crystal's is often half the real one, or less."], "on_the_method": {"known_error": "On compounds with a large volume per atom in our tests, it missed measured formation enthalpies by 0.06 eV per atom and volumes by 1.7% on average. Its competing phases and elements may have used any of our builds. Put on one zero, their energies agreed within 0.13 meV per atom in nine of ten, but about one magnetic run in fifty ended in another state."}}, "run_times": {"relaxation_and_ground_state": ["The learned potential PET-MAD, first guess at the structure, which DFT may not use (4 atoms): 11 s on 4 vCPUs (AMD EPYC).", "Our DFT code, r²SCAN+rVV10 single point, 2 runs (4 atoms, 100 k-points): 8 s and 10 s (spin-polarised) on 4 vCPUs (Intel Xeon).", "Our DFT code, r²SCAN+rVV10 relaxation, 2 runs (4 atoms): 18 s (392 k-points, 5 steps) and 19 s (196 k-points, 7 steps) on 4 vCPUs (Intel Xeon).", "Our DFT code, r²SCAN+rVV10 single point with band energies, 3 runs (4 atoms, 242 k-points): from 10 s (bands at 45 k-points) to 21 s (bands at 151 k-points) on 4 vCPUs (Intel Xeon), summing to 46 s.", "Our DFT code, r²SCAN+rVV10+SOC single point with band energies (4 atoms, 100 k-points, bands at 10 k-points): 18 s on 4 vCPUs (Intel Xeon).", "Our DFT code, r²SCAN+rVV10+SOC single point with density of states (4 atoms, 1,323 k-points): 97 s on 16 vCPUs (Intel Xeon).", "Together these used 35 vCPU-minutes."]}}